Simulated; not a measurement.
{"formula": "K3NiPd3O8", "space_group": "C2/m", "property": "magnetic ordering temperature, exchange couplings and magnons", "method": {"name": "r²SCAN+U (U = 2.4 eV on Ni) fit to collinear orders' energies, with a classical Monte Carlo", "program": "The DFT code and UppASD 6.0.2", "known_error": "On oxides and fluorides with a U it was mostly too low, and came within a quarter of the measured ordering temperature for 7 of 9 in our first test but only 1 of 11 in a second, where it gave 0.1 to 2 times the measured one, and it was far too high for a ferromagnetic iodide."}, "notes": ["The couplings are from the energies of collinear orders, with the relaxed crystal held. 20 runs were made, in cells of up to 30 atoms. The k-meshes have 48 to 100 points.", "The magnons are from linear spin-wave theory without anisotropy.", "The Curie–Weiss temperature is much rougher than an ordering temperature, and can have the wrong sign where couplings compete.", "A coupling's neighbours are the number of such pairs that an atom of its first site has, on average.", "With a U the couplings and magnons may still be too strong. Classical spins order too low, which can hide that in the temperature.", "An element's sites are numbered as they come in the structure.", "The remaining notes are on the crystal's structure and ground state.", "r²SCAN+U can choose the wrong magnetic order, or give one to a crystal that really has none."], "caution": "The crystal's structure or ground state is in some doubt; see the notes after the results.", "structure": {"cell": {"a": 10.965, "b": 6.149, "c": 6.927, "beta": 120.68}, "sites": [["K", "2a", 0, 0, 0], ["K", "4e", 0.25, 0.25, 0], ["Ni", "2c", 0, 0, 0.5], ["Pd", "2d", 0, 0.5, 0.5], ["Pd", "4f", 0.25, 0.25, 0.5], ["O", "4i", 0.2265, 0, 0.6708], ["O", "4i", 0.2584, 0, 0.3181], ["O", "8j", 0.0343, 0.255, 0.3355]], "relaxed_in": "r²SCAN+U (U = 2.4 eV on Ni)", "starting_structure": "a calculated one from the Alexandria database"}, "values": {"neel_temperature_K": 23, "mean_field_temperature_K": 36, "curie_weiss_temperature_K": 7.8, "model_keeps_the_order": true, "magnon_bandwidth_meV": 26, "fastest_magnon_speed_km_per_s": 2.4, "slowest_magnon_speed_km_per_s": 1.2, "mean_spins_with_what_they_induce_μB": {"Ni": 2.0, "Pd1": 1.0}, "chief_couplings": [{"pair": "Ni–Pd1", "distance_Å": 3.07, "neighbours": 2, "spins": "parallel", "J_meV": 2.52}, {"pair": "Ni–Pd1", "distance_Å": 5.48, "neighbours": 2, "spins": "opposed", "J_meV": -0.17}, {"pair": "Ni–Ni", "distance_Å": 6.15, "neighbours": 2, "spins": "parallel", "J_meV": -0.49}, {"pair": "Ni–Ni", "distance_Å": 6.29, "neighbours": 4, "spins": "opposed", "J_meV": -0.05}, {"pair": "Ni–Ni", "distance_Å": 6.93, "neighbours": 2, "spins": "opposed", "J_meV": -0.02}, {"pair": "Ni–Ni", "distance_Å": 6.98, "neighbours": 4, "spins": "parallel", "J_meV": -0.01}, {"pair": "Pd1–Pd1", "distance_Å": 6.15, "neighbours": 2, "spins": "parallel", "J_meV": 0.67}, {"pair": "Pd1–Pd1", "distance_Å": 6.29, "neighbours": 4, "spins": "opposed", "J_meV": -0.94}, {"pair": "Pd1–Pd1", "distance_Å": 6.93, "neighbours": 2, "spins": "opposed", "J_meV": -0.65}]}, "ground_state": {"method": "r²SCAN+U", "program": "dft", "energy_above_hull_meV_per_atom": 54, "magnetic_order": "antiferromagnetic"}, "notes_on_the_results": {"notes": ["They are fitted to E = −Σ J e·e over pairs of unit vectors, so a positive J favours parallel spins. There are 11 couplings, out to 7.0 Å, which take in those of longer bonds. Of the couplings, 2 are too small to tell from none, and taken as none. The fit misses the energies by 0.00 meV per spin, where those energies span 7.7 meV per spin.", "All of one atom's couplings add up to: Ni +4.61, Pd1 +11.8 meV. In such a sum each counts as positive where it favours this order. In the model, parallel spins lie 3.0 meV per spin above this order, with the structure held.", "In the model this order is stable against every small turn, so no spiral, canting or other order lies lower.", "With the same couplings, quantum spins that all had one S would have mean-field and Curie–Weiss temperatures (S + 1)/S times as large as these classical ones. But the model's moments differ in size, and if the real spins do too, no such factor holds.", "The remaining notes are on the crystal's structure and ground state.", "The crystal has moments on Pd, which has no U, and in our tests on such compounds the gap in r²SCAN+U was typically a third of HSE06's."]}, "run_times": {"this_property": ["r²SCAN+U single point, 20 runs (spin-polarised): from 8 s (15 atoms, 100 k-points) to 52 s (30 atoms, 60 k-points) on 16 vCPUs, summing to 8.5 min.", "UppASD, classical Heisenberg Monte Carlo temperature scan with the model's ground state and spin waves (4 spins and 28 couplings per cell, supercells of some thousands of spins): 16 s on 16 vCPUs (Intel Xeon).", "Together these used 2.3 vCPU-hours."]}}